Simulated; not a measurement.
{"formula": "Na4BaPd3F12", "space_group": "Im-3", "property": "Bader charges", "method": {"name": "r²SCAN, with Bader's analysis of the density", "program": "our DFT code", "known_error": "In our tests on over 100 crystals, our DFT code's and VASP's mean charges of an element differed by 0.01 e in the median, and by about 0.3 e at most, in perchlorates, where our DFT code's match a calculation with all the electrons."}, "notes": ["A Bader charge is not an oxidation state: in a salt it's usually smaller, and in an alloy it also counts how the atoms share the space.", "Our own script averages the atoms' charges, and gives any maximum of the density on a bond between two like atoms of a non-metal or metalloid to those atoms.", "The remaining notes are on the crystal's structure and ground state.", "In our tests on compounds of Rh, Ir, Pd, Pt or Au with oxygen or a halogen, the gap in r²SCAN was typically 30 to 50% narrower than HSE06's, which may itself be too wide."], "values": {"mean_charges_e": {"Na": 0.9, "Ba": 1.74, "Pd": 1.13, "F": -0.73}, "mean_basin_volumes_Å3": {"Na": 7.4, "Ba": 23.0, "Pd": 17.7, "F": 13.9}}, "structure": {"cell": {"a": 8.165}, "sites": [["Na", "8c", 0.25, 0.25, 0.25], ["Ba", "2a", 0, 0, 0], ["Pd", "6b", 0, 0.5, 0.5], ["F", "24g", 0, 0.1582, 0.3137]], "relaxed_in": "r²SCAN", "starting_structure": "a calculated one from the Alexandria database"}, "ground_state": {"method": "r²SCAN", "program": "our DFT code", "energy_above_hull_meV_per_atom": 12, "magnetic_order": "none"}, "run_times": {"this_property": ["Our DFT code, r²SCAN single point with Bader charges (20 atoms, 6×6×6 k-mesh): 20 s on 4 vCPUs (Intel Xeon)."]}}